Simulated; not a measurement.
{"compound": "Co(C15H23Si2)(cod)", "formula": "C23H35CoSi2", "g_per_mol": 426.6, "ligands_with_charges_guessed_from_their_bond_lengths": {"C15H23Si2": "C[Si](C)(C)c1cc([Si](C)(C)C)[c-]2ccccc12, bound by 5 C", "cod": "C1CC=CCCC=C1, bound by 4 C"}, "crystal": "The start is a measured structure (at 150 K, Hung-Low and Bradley, 2011, doi:10.1021/om200139x; COD 4064487). As it's used here, it's in P2_1/c and is made of molecules, with 4 C23H35CoSi2 in a primitive cell.", "method": "Plane-wave PAW DFT in VASP 6.6.1, at 520 eV, without spin–orbit coupling. rev-vdW-DF2 relaxed the crystal, with its cell and in its starting symmetry unless a mode at Γ proved clearly unstable, and the free molecule. r²SCAN-D4, r²SCAN+rVV10 and, in all but the dearest crystals, PBE0-D4 are single points on those structures. The compound is taken to stay this crystal and to evaporate whole: melting, other crystal forms, the loss of a ligand and decomposition weren't calculated, so a value doesn't show that it can be sublimed. Each molecule is in a cube that keeps it over 9 Å from its images, with a dipole correction. The crystal's k-mesh is 2×2×1 for its energies, in a primitive cell of 8.2×13.5×19.6 Å, and repeats over at least 10.5 Å for its relaxation. PBE0's exact exchange is cut off at 7 Å in both phases. No larger or smaller molecule was tried in the vapour. Its vibrations weren't calculated, so it has no vapour pressure, and the crystal's stability is untested.", "known_errors": ["In a check against measurements, rev-vdW-DF2 met our marks for enthalpies and temperatures, but missed our mark for changes between like compounds. They're mostly halides, carbonyls, cyclopentadienyls and β-diketonates, with no amide or alkoxide. Some vibrations, single points and gases' shapes were redone after its first scores.", "On 69 measured crystals the enthalpy's mean error was 13% in rev-vdW-DF2, 13% in r²SCAN-D4, 19% in r²SCAN+rVV10 and 11% in PBE0-D4, with biases of +8%, +3%, +17% and +3%. Part of that is the measurements', as two of one compound differ by 13% on average, in the 39 that have several. In rev-vdW-DF2 the change between 92 like pairs was off by 14 kJ/mol (81% of its mean size), with the right sign in 40 of the 53 changes of 10 kJ/mol or more.", "On 29, the kelvins at which a measured pressure is reached were off by 8%, 12%, 8% and 12%, in that order of methods, and the pressures by a mean 1.0, 1.6, 1.0 and 1.7 powers of ten. For the 16 metal-organics, hypothetical packings included, log10 of the calculated pressure over the measured one averaged +1.2, +1.9, +0.1 and +2.4, and 9 M(acac)3's entropies of sublimation were 12 to 20% too high, which r²SCAN+rVV10's high enthalpies offset.", "Hypothetical packings were off by 24% in 25 enthalpies and 15% in 6 temperatures, in rev-vdW-DF2. The worst temperature, ZrBr4's, was off by -44%.", "A second DFT program, our DFT code, repeated 44 early crystals' static energies on the same structures. It differed by a mean 1.5% in r²SCAN+rVV10, but was always lower in rev-vdW-DF2: by 4 to 7% for compounds with carbon, and by up to 18% for halides.", "In small crystals, 680 eV (six tested) or finer grids (five) moved the static energies by 0.6% at most. Another 3 Å on the least vacuum and the mesh's least repeat (eleven) moved them by up to 0.3%, or 2% in SbI3. A larger cell for the vibrations moved six crystals' entropies by up to 1.6%, and their lowest optical modes by up to 7%, but in 39 whose first cell had forces of over 0.04 eV/Å it moved the entropy by up to 6%, and in 17 of those a low mode by 10 to 58%. ", "For a random 30 early molecules of over 35 atoms, a longer search of the gas's shapes, from another seed, gained at most 0.6 kJ/mol (0.3% of the static energy). "], "spin": {"net_unpaired_electrons": "0", "about": "The lowest that was found in r²SCAN, for the molecule in its starting shape. It's held in both phases, with the crystal's molecules parallel.", "others_in_kJ_per_mol_above_it": {"2": 98, "4": 372}}, "sublimation": [{"change": "Co(C15H23Si2)(cod), crystal → Co(C15H23Si2)(cod), gas", "static_energy_kJ_per_mol": {"rev-vdW-DF2": 137.8, "r²SCAN-D4": 121.6, "r²SCAN+rVV10": 140.8, "PBE0-D4": 118.9, "range": "21.9 kJ/mol, 17% of their mean size"}, "enthalpy_at_298_K_kJ_per_mol_guessed_as_2RT_less": {"rev-vdW-DF2": 132.8, "r²SCAN-D4": 116.6, "r²SCAN+rVV10": 135.8, "PBE0-D4": 113.9, "range": "21.9 kJ/mol, 18% of their mean size"}}], "parts_of_the_first_static_energy_kJ_per_mol": {"parting_the_rigid_molecules_in_rev-vdW-DF2": 143.8, "their_relaxing_in_the_gas_in_rev-vdW-DF2": -6.0, "the_D4_term_of_r²SCAN-D4": 91.1, "the_D4_term_of_PBE0-D4": 144.3}, "in_rev-vdW-DF2": {"mean_bonds_Å": {"measured": {"Co–C": 2.081}, "relaxed_crystal": {"Co–C": 2.069}, "gas": {"Co–C": 2.064}}, "crystal": {"density_g_per_cm3": 1.304, "short_contacts_between_molecules_Å": {"H···H": 2.13, "C···H": 2.71, "C···C": 3.49}, "space_group": "P2_1/c", "hall_symbol": "-P 2ybc", "cell_Å_and_degrees": [8.216, 13.464, 21.253, 90.0, 112.445, 90.0], "fractional_sites": "Co 0.2092 0.6439 0.3211; Si 0.1450 0.6668 0.1463; Si 0.5550 0.8090 0.4240; C 0.4893 0.4129 0.3148; C 0.5892 0.4474 0.3823; C 0.3888 0.4768 0.2645; C 0.5891 0.5460 0.3993; C 0.1304 0.5412 0.4274; C 0.8403 0.5709 0.2799; C 0.0473 0.6436 0.4251; C 0.8301 0.6845 0.2710; C 0.9716 0.5669 0.1222; C 0.2854 0.6491 0.0947; C 0.0361 0.7920 0.1281; C 0.7832 0.8452 0.4305; C 0.4168 0.9250 0.4032; C 0.5670 0.7540 0.5071; C 0.1547 0.5201 0.3617; C 0.0266 0.5342 0.2950; C 0.1063 0.7137 0.3816; C 0.0057 0.7329 0.3114; C 0.3369 0.7466 0.2838; C 0.3821 0.5797 0.2801; C 0.4853 0.6148 0.3491; C 0.2893 0.6629 0.2387; C 0.4549 0.7195 0.3519; H 0.4947 0.3342 0.3030; H 0.6683 0.3941 0.4206; H 0.3156 0.4494 0.2129; H 0.6683 0.5716 0.4507; H 0.2630 0.5410 0.4683; H 0.0540 0.4818 0.4399; H 0.7482 0.5351 0.2332; H 0.7968 0.5479 0.3208; H 0.9023 0.6386 0.4049; H 0.0872 0.6738 0.4772; H 0.7948 0.7031 0.2167; H 0.7237 0.7161 0.2851; H 0.8974 0.5667 0.0666; H 0.8772 0.5796 0.1468; H 0.0277 0.4921 0.1366; H 0.3871 0.7073 0.1059; H 0.2058 0.6506 0.0395; H 0.3543 0.5771 0.1065; H 0.9419 0.8013 0.1533; H 0.9626 0.8016 0.0729; H 0.1326 0.8530 0.1454; H 0.8844 0.7936 0.4628; H 0.8175 0.9203 0.4525; H 0.7927 0.8458 0.3801; H 0.4168 0.9586 0.3558; H 0.4718 0.9806 0.4439; H 0.2788 0.9122 0.3962; H 0.4362 0.7297 0.5041; H 0.6175 0.8091 0.5485; H 0.6552 0.6891 0.5222; H 0.2597 0.4664 0.3669; H 0.0441 0.4896 0.2548; H 0.1942 0.7732 0.4100; H 0.0244 0.8058 0.2919; H 0.2878 0.8219 0.2691"}, "gas": {"Co(C15H23Si2)(cod)": {"search": "The learned potential OrbMol-v2 relaxed 24 shaken starts, with any groups turned, and no other isomer tried. DFT relaxed the shape that it has in the crystal's start, and the potential's lowest. They ended within 0.3 kJ/mol. One ring was then turned halfway to its next atom and it was relaxed again, which gained under 0.3 kJ/mol, if anything.", "ligand_atoms_at_bonding_distance": "Co has 9 C", "dipole_D": 0.36, "structure_Å": "Co -0.213 -0.242 0.527; Si -0.871 3.176 -0.236; Si 2.919 -1.297 -0.969; C -2.559 -0.876 -2.557; C -1.627 -1.944 -2.753; C -2.206 0.271 -1.892; C -0.341 -1.862 -2.279; C -0.959 -2.813 1.744; C -2.064 -0.114 2.861; C 0.121 -2.270 2.692; C -0.791 0.656 3.257; C -1.021 4.194 -1.816; C 0.357 3.998 0.930; C -2.562 3.106 0.593; C 3.558 -1.339 -2.741; C 4.167 -0.399 0.117; C 2.686 -3.068 -0.368; C -1.531 -1.703 0.888; C -2.027 -0.466 1.381; C 0.786 -1.042 2.080; C 0.372 0.293 2.358; C 1.111 0.997 -0.429; C -0.880 0.401 -1.375; C 0.068 -0.695 -1.570; C -0.223 1.480 -0.667; C 1.313 -0.336 -0.953; H -3.568 -0.978 -2.962; H -1.949 -2.831 -3.302; H -2.924 1.087 -1.775; H 0.367 -2.676 -2.453; H -0.504 -3.555 1.067; H -1.759 -3.348 2.297; H -2.956 0.496 3.076; H -2.171 -1.031 3.464; H -0.306 -2.013 3.676; H 0.880 -3.046 2.887; H -0.974 1.739 3.154; H -0.531 0.492 4.323; H -1.395 5.209 -1.608; H -1.715 3.720 -2.529; H -0.044 4.287 -2.318; H 0.471 3.427 1.865; H 0.018 5.012 1.195; H 1.353 4.093 0.468; H -3.323 2.635 -0.049; H -2.911 4.127 0.821; H -2.524 2.542 1.537; H 2.843 -1.839 -3.413; H 4.517 -1.879 -2.806; H 3.716 -0.319 -3.126; H 4.355 0.621 -0.255; H 5.130 -0.934 0.117; H 3.832 -0.318 1.164; H 1.947 -3.610 -0.978; H 2.343 -3.105 0.677; H 3.639 -3.619 -0.433; H -1.925 -2.034 -0.082; H -2.765 0.047 0.753; H 1.841 -1.171 1.820; H 1.148 1.067 2.297; H 1.881 1.561 0.099"}}}, "run_times": ["r²SCAN single point on a molecule, to choose its spin, in VASP, 3 runs (61 atoms): 78 to 257 s each on 16 vCPUs (AMD EPYC).", "rev-vdW-DF2 relaxation of a crystal and its cell in VASP (244 atoms): 1,715 s on 32 vCPUs (Intel Xeon).", "single points on a crystal, up to r²SCAN+rVV10, in VASP (244 atoms): 604 s on 32 vCPUs (Intel Xeon).", "single points on a crystal, up to PBE0, in VASP (244 atoms): 4,411 s on 32 vCPUs (AMD EPYC).", "rev-vdW-DF2 single point on a molecule in its crystal's shape, in VASP (61 atoms): 279 s on 16 vCPUs (Intel Xeon).", "a search of a molecule's shapes, with the learned potential OrbMol-v2 (61 atoms): 236 s on 8 vCPUs (AMD EPYC).", "rev-vdW-DF2 relaxation of a molecule in VASP, 3 runs (61 atoms): 1,287 to 1,951 s each on 16 vCPUs (AMD EPYC, Intel Xeon).", "single points on a molecule, up to r²SCAN+rVV10, in VASP (61 atoms): 915 s on 16 vCPUs (Intel Xeon).", "single points on a molecule, up to PBE0, in VASP (61 atoms): 963 s on 16 vCPUs (AMD EPYC)."]}